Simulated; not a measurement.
{"property": "binding energies and charge levels of a defect pair", "host": "β-Si₃N₄", "formula": "Si3N4", "space_group": "P6_3/m", "defect": "B on a site of Si next to B on a site of Si", "symbol": "B_Si–B_Si", "method": "The defects' values and the gaps are calculated by DFT, and not measured. The main ones are the hybrid HSE06's, with PBE0's and r²SCAN's beside them where those were obtained. The program is the DFT code, a plane-wave PAW code, at 420 eV, with one mean-value k-point in each supercell. In every functional the cell is held at r²SCAN's lattice, and the host's sites and the distances between them are r²SCAN's. At each charge r²SCAN relaxed many starts in the small cell (sites, bonds made or broken, spins and random moves), and the best of those in the main cell. HSE06 then relaxed the best few at the charges that might be stable, with further starts where a carrier might settle on one atom. PBE0, whose gap is wider, relaxed HSE06's lowest states again. Charged cells have Kumagai and Oba's correction (Phys. Rev. B 89, 195205), by our own code, with the static permittivity. Band edges are the perfect crystal's in the same functional, a hybrid's from a coarse mesh plus r²SCAN's change to a fine one, and they aren't shifted to the measured gap. As a check of the size, r²SCAN's lowest structures were relaxed again in the large cell. There is no spin–orbit coupling, dispersion term or vibrational energy. Each run's spin is collinear and fixed. Open shells with no net spin were tried only on dangling bonds in a covalent crystal, or where some moments had turned over by themselves. Holes on separate anions were mostly tried only with parallel spins, so their net spin is undecided.", "known_error": "Against 60 measured levels of pairs, most of them in Si and none a deep one in an oxide, this method's HSE06 missed by 0.09 eV on average and by at most 0.42, so close levels or spins may be in the wrong order, and 14 of the 60 came out metastable or at or beyond a band's edge. Against 18 measured binding energies HSE06 missed by 0.21 eV on average and by at most 0.74, nearly always binding too strongly. Other functionals' values weren't checked against measurements. Levels in wide-gap oxides and nitrides are probably less sure, since they move with the share of exact exchange. The large cell moved about 95% of r²SCAN's levels and bindings by 0.09 eV or less, though it tends to move a layered host's further. Searching 61 defects again, with three times the random moves, found a lower state in HSE06 for 5 of them, by 0.2 to 0.5 eV, and at 7 of 183 stable charges.", "definitions": "The two parts are nearest neighbours of their kinds of site, and an interstitial lies beside its partner or on an atom beside it. A binding energy is the separate parts' energy less the pair's, so it's positive where they attract. At a fixed charge the parts share it in the cheapest way that their counted states allow, which may leave a hole (h⁺) or an electron (e⁻) to the crystal. At a given Fermi level each has its own stable charge, and electrons come and go at that level. A neutral defect is the lowest of its neutral state and its charged ones with their carriers given to the crystal, at the band's edge or self-trapped. Each charge has the lowest sites, shape and spin that were found for it, so a level may join states on unlike sites. Levels are thermodynamic. Stable charges, structures and unlabelled values are HSE06's. A level at or just beyond an edge is of a localised state, and may lie inside the real gap, above all where HSE06's is too narrow. Another functional's values are for the same charges, from its own valence band, and may lie outside its own gap. They're left out where no such state was obtained in it, or its lowest isn't counted. A state isn't counted if a carrier has over 30% of its weight spread on the far half of the atoms, so shallow, hydrogen-like levels are missing, and such a donor or acceptor shows as charged across the gap. Nor is one in which the host breaks down at an extreme charge, by joining its anions with more holes than the parts bring or by further atoms leaving their sites, though most that have a milder charge's shape do count, as do most pairs with v_O at +2. Such states weren't searched in full. A state's energy is its cell's less the perfect cell's, with its electrons exchanged at the valence band's top and no reservoir for its atoms. Its nearest atoms are in Å from its middle. An atom's moment is the spin in its share of the cell, which can be a neighbour's dangling bond's. A small v is a vacancy.", "notes_with_values_in_HSE06_unless_they_name_another_method": ["Some of these results are doubtful; see the notes after them."], "band_gap_eV": {"HSE06": 5.78, "PBE0": 6.54, "r2SCAN": 4.99}, "binding_energies": {"at_fixed_charge": [{"reaction": "B_Si(0) + B_Si(0) + h⁺ → B_Si–B_Si(+1)", "binding_eV": {"HSE06": 1.68}}, {"reaction": "B_Si(0) + B_Si(0) → B_Si–B_Si(0)", "binding_eV": {"HSE06": 1.16, "PBE0": 1.17, "r2SCAN": 0.68, "r2SCAN_in_the_large_cell": 0.74}}, {"reaction": "B_Si(-1) + B_Si(0) → B_Si–B_Si(-1)", "binding_eV": {"HSE06": 0.36, "PBE0": 0.36, "r2SCAN": 0.3, "r2SCAN_in_the_large_cell": 0.32}}, {"reaction": "B_Si(-1) + B_Si(-1) → B_Si–B_Si(-2)", "binding_eV": {"HSE06": -0.75, "PBE0": -0.75, "r2SCAN": -0.73, "r2SCAN_in_the_large_cell": -0.72}}], "by_fermi_level_in_HSE06": [{"fermi_level": "the valence band's top", "reaction": "B_Si(0) + B_Si(0) → B_Si–B_Si(+1) + e⁻", "binding_eV": {"HSE06": 1.68}}, {"fermi_level": "mid-gap", "reaction": "B_Si(-1) + B_Si(-1) → B_Si–B_Si(-2)", "binding_eV": {"HSE06": -0.75}}, {"fermi_level": "the conduction band's bottom", "reaction": "B_Si(-1) + B_Si(-1) → B_Si–B_Si(-2)", "binding_eV": {"HSE06": -0.75}}], "between_neutral_defects_in_HSE06": {"binding_eV": {"HSE06": 1.16}, "with_their_carriers_in_the_crystal": []}, "further_apart_in_r2SCAN": {"charge": -2, "about": "Some pairings beyond nearest neighbours, on the nearest pair's kinds of site, each relaxed once at its spin, with no search. A negative energy means that it's bound more strongly.", "pairings": [{"sites_apart_Å": 3.89, "energy_above_the_nearest_pair_eV": {"r2SCAN": -0.27}}]}}, "stable_charges_in_HSE06": [1, 0, -1, -2], "charge_transition_levels": [{"transition": "(+1/0)", "above_valence_band_eV": {"HSE06": 0.52, "PBE0": 0.9, "r2SCAN": 0.04, "r2SCAN_in_the_large_cell": 0.02}, "below_conduction_band_in_HSE06_eV": 5.25}, {"transition": "(0/-1)", "above_valence_band_eV": {"HSE06": 1.61, "PBE0": 1.99, "r2SCAN": 0.73, "r2SCAN_in_the_large_cell": 0.75}, "below_conduction_band_in_HSE06_eV": 4.17}, {"transition": "(-1/-2)", "above_valence_band_eV": {"HSE06": 1.91, "PBE0": 2.29, "r2SCAN": 1.37, "r2SCAN_in_the_large_cell": 1.36}, "below_conduction_band_in_HSE06_eV": 3.87}], "parts_alone": {"B_Si": {"stable_charges_in_HSE06": [0, -1], "charge_transition_levels": [{"transition": "(0/-1)", "above_valence_band_eV": {"HSE06": 0.81, "PBE0": 1.18, "r2SCAN": 0.34, "r2SCAN_in_the_large_cell": 0.33}, "below_conduction_band_in_HSE06_eV": 4.97}]}}, "states": [{"method": "HSE06", "charge": 1, "stable_for_fermi_levels_eV": [0.0, 0.52], "net_spin_μB": 1, "structure": "One N lies between the sites, with 1 N at 1.40 Å, 1 B at 1.52 Å and 1 Si at 1.96 Å. One B lies 0.39 Å from a 4-fold site of Si, with 3 N at 1.45 to 1.52 Å. One B lies 0.68 Å from a 4-fold site of Si, with 3 N at 1.46 to 1.49 Å. A 3-fold site of N is empty, 1.28 Å from the N, 1.92 Å from the B and 2.40 Å from the B. Its largest moments, in μB, are 0.71 on N.", "energy_eV": {"HSE06": 965.211}, "of_which_Kumagai_Oba_correction_eV": 0.09, "nearest_atoms": ["N -1.18 -0.69 0.00", "B -1.19 0.83 0.00", "B 2.27 0.45 0.00", "N -2.57 -0.81 -0.01", "N -1.29 1.42 -1.33", "N -1.29 1.42 1.32", "N 1.61 1.75 0.00", "N 2.60 -0.20 -1.30", "N 2.60 -0.20 1.31", "Si -0.27 -2.42 0.00"]}, {"method": "HSE06", "charge": 0, "stable_for_fermi_levels_eV": [0.52, 1.61], "net_spin_μB": 0, "structure": "One N lies between the sites, with 1 B at 1.46 Å, 1 N at 1.48 Å and 1 Si at 1.78 Å. One B lies 0.33 Å from a 4-fold site of Si, with 3 N at 1.46 to 1.48 Å. One B lies 0.67 Å from a 4-fold site of Si, with 3 N at 1.46 to 1.50 Å. A 3-fold site of N is empty, 1.21 Å from the N, 1.87 Å from the B and 2.40 Å from the B.", "energy_eV": {"HSE06": 965.736}, "of_which_Kumagai_Oba_correction_eV": 0, "nearest_atoms": ["N -1.12 -0.67 0.00", "B -1.21 0.78 0.00", "B 2.24 0.47 0.00", "N 1.59 1.78 0.00", "N -2.60 -0.78 -0.01", "N -1.30 1.44 1.32", "N -1.30 1.44 -1.32", "N 2.58 -0.18 -1.30", "N 2.58 -0.18 1.31", "Si -0.34 -2.28 0.00"], "next_state_found": {"method": "HSE06", "higher_by_eV": {"HSE06": 0.62}, "net_spin_μB": 2, "structure": "One B lies on a 4-fold site of Si, with 4 N at 1.56 to 1.60 Å. One B lies 0.65 Å from a 4-fold site of Si, with 3 N at 1.46 to 1.50 Å. Those two atoms are 3.73 Å apart. Its largest moments, in μB, are 1.48 on N and 0.23 on N."}}, {"method": "HSE06", "charge": -1, "stable_for_fermi_levels_eV": [1.61, 1.91], "net_spin_μB": 1, "structure": "One B lies on a 4-fold site of Si, with 4 N at 1.56 to 1.73 Å. One B lies on a 4-fold site of Si, with 4 N at 1.59 to 1.71 Å. Those two atoms are 3.05 Å apart. Its largest moments, in μB, are 0.81 on N.", "energy_eV": {"HSE06": 967.346}, "of_which_Kumagai_Oba_correction_eV": 0.326, "nearest_atoms": ["B 1.52 -0.15 0.00", "B -1.52 0.15 0.00", "N 1.36 1.40 0.00", "N -1.52 1.00 -1.34", "N -1.52 1.00 1.34", "N 2.25 -0.66 -1.33", "N 2.25 -0.65 1.33", "N -2.77 -0.86 0.00", "N -0.09 -0.79 0.00"], "next_state_found": {"method": "HSE06", "higher_by_eV": {"HSE06": 0.34}, "net_spin_μB": 1, "structure": "One B lies on a 4-fold site of Si, with 4 N at 1.58 to 1.70 Å. One B lies on a 4-fold site of Si, with 4 N at 1.57 to 1.74 Å. Those two atoms are 3.09 Å apart. Its largest moments, in μB, are 0.82 on N."}}, {"method": "HSE06", "charge": -2, "stable_for_fermi_levels_eV": [1.91, 5.78], "net_spin_μB": 0, "structure": "One B lies on a 4-fold site of Si, with 4 N at 1.60 to 1.66 Å. One B lies on a 4-fold site of Si, with 4 N at 1.60 to 1.66 Å. Those two atoms are 2.87 Å apart.", "energy_eV": {"HSE06": 969.255}, "of_which_Kumagai_Oba_correction_eV": 1.07, "nearest_atoms": ["B 1.14 -0.54 -0.69", "B -1.14 0.54 0.69", "N 0.33 -0.09 0.62", "N 0.42 -0.14 -2.06", "N -1.98 0.12 -0.61", "N -1.02 2.17 0.73", "N 2.65 0.07 -0.70", "N -1.94 0.10 2.07", "N 1.36 -2.19 -0.71"]}, {"method": "HSE06", "charge": -3, "stable_for_fermi_levels_eV": null, "net_spin_μB": 1, "structure": "One B lies on a 4-fold site of Si, with 4 N at 1.56 to 1.64 Å. One B lies on a 4-fold site of Si, with 4 N at 1.58 to 1.67 Å. Those two atoms are 2.86 Å apart. Its largest moments, in μB, are 0.25 on Si, 0.24 on Si and 0.10 on N.", "energy_eV": {"HSE06": 975.681}, "of_which_Kumagai_Oba_correction_eV": 2.142}, {"method": "HSE06", "charge": -4, "stable_for_fermi_levels_eV": null, "net_spin_μB": 0, "structure": "One B lies on a 4-fold site of Si, with 4 N at 1.56 to 1.66 Å. One B lies on a 4-fold site of Si, with 4 N at 1.51 to 1.63 Å. Those two atoms are 2.68 Å apart. Of the host's other atoms, these have drawn together: Si–Si from 3.05 to 2.43 Å and Si–Si from 3.05 to 2.56 Å.", "energy_eV": {"HSE06": 981.423}, "of_which_Kumagai_Oba_correction_eV": 3.565}], "search": {"charges_tried": [-4, -3, -2, -1, 0, 1, 2], "r2SCAN_relaxations_in_the_small_cell": 425, "r2SCAN_relaxations_in_the_main_cell": 43, "HSE06_relaxations": 34}, "host_crystal": {"lattice": "relaxed in r²SCAN", "primitive_cell_Å": ["0.0000 0.0000 -2.9056", "3.8027 -6.5865 0.0000", "-7.6055 0.0000 0.0000"], "atoms_Å": ["Si -4.0126 -3.9121 -2.1792", "Si 0.2099 -2.6744 -0.7264", "Si 1.3817 -5.4311 -0.7264", "Si -5.1844 -1.1554 -2.1792", "Si -2.2112 -1.5190 -2.1792", "Si -1.5916 -5.0676 -0.7264", "N -3.8027 -2.1955 -2.1792", "N 0.0000 -4.3910 -0.7264", "N -2.4278 -4.6168 -2.1792", "N -1.3750 -1.9697 -0.7264", "N -4.8211 -4.4109 -0.7264", "N 1.0184 -2.1756 -2.1792", "N 1.4094 -6.3806 -2.1792", "N -5.2121 -0.2059 -0.7264"], "static_permittivity_in_r2SCAN_xx_yy_zz": [7.7, 7.7, 7.7], "supercells": {"small": {"atoms": 84, "nearest_image_Å": 9.6}, "main": {"atoms": 168, "nearest_image_Å": 13.2, "matrix": [[0, 2, 1], [0, 1, -1], [-4, -1, 0]], "k_point": [0.105, -0.188, -0.292]}, "large": {"atoms": 336, "nearest_image_Å": 16.3}}}, "notes_on_the_results": {"notes_with_values_in_HSE06_unless_they_name_another_method": ["B_Si–B_Si(+1) has more of the host's atoms off their sites than at -2, so its further carriers may be held by the rearranged host as much as by the defect.", "B_Si–B_Si(0) has more of the host's atoms off their sites than at -2, so its further carriers may be held by the rearranged host as much as by the defect."]}, "run_times": ["search of many r²SCAN relaxations, four at a time, in the small cell, 9 runs (84 atoms): 557 to 1,547 s each on 16 vCPUs (AMD EPYC).", "r²SCAN relaxation, in the main cell, 45 runs: 32 to 309 s each on 8 vCPUs (AMD EPYC, Intel Xeon).", "HSE06 band edges, in the primitive cell (14 atoms): 13 s on 32 vCPUs (AMD EPYC).", "r²SCAN band edges, in the primitive cell, 2 runs (14 atoms): 4 to 16 s each on 32 vCPUs (AMD EPYC).", "HSE06 relaxation, in the main cell, 35 runs: 5 to 19 s each on one H100.", "HSE06 relaxation, in the main cell, which ended unfinished: 15 s on one H100.", "r²SCAN relaxation, in the large cell: 35 s on 32 vCPUs (AMD EPYC).", "r²SCAN relaxation, in the large cell, 4 runs: 5 to 8 s each on one H100.", "PBE0 relaxation, in the main cell, 5 runs: 5 to 7 s each on one H100.", "PBE0 band edges, in the primitive cell (14 atoms): 11 s on 32 vCPUs (AMD EPYC)."]}